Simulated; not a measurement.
{"formula": "Sc3RuPd2", "space_group": "P4/mmm", "property": "orbital make-up of the electronic states", "method": {"name": "r²SCAN, with Löwdin's projections of the states", "program": "our DFT code", "known_error": "In our tests on 61 crystals, our DFT code and VASP agreed within 0.05 eV on a centre and 1 point on a share nine times in ten, but another choice of orbitals often changes a share by 10 to 60% of itself, and typically moves a centre by 0.1 eV, or by 0.3 for an early metal's d and 0.7 for a metal's p."}, "notes": ["Our DFT code projects the states on free atoms' orbitals, made orthogonal by Löwdin's method, and our own script averages over energy, so counts and shares are approximate.", "A shell's centre is the mean energy of the middle 80% of its filled states, over all its element's atoms, and its marks are the means around their 10% and 90% points. Its count includes its share of the bonds, so a formally empty shell has one too.", "Energies are from the Fermi level, and states are counted down to −12 eV, or −17 for Sc 3d. A shell may have gaps between its marks, so its centre is a mean and needn't be a level. Weight in a distant band can pull a mark far out, and the centre too.", "Densities of states are of both spins, and are converged to about 5%, except beside narrow peaks and in dips. Those at the Fermi level are averaged over about 0.1 eV, so beside a steep edge they take in its tail.", "The rest of the states lies in shells that aren't named, such as most elements' outer s, or in no orbital, as between the atoms. Most metals' empty p shells aren't projected on, so their neighbours' counts and shares take in part of that weight.", "The d shell of Sc is wide enough to take in part of the neighbours' states, so its weight in the filled states and at the Fermi level can be too high."], "structure": {"cell": {"a": 3.262, "c": 9.744}, "sites": [["Sc", "1a", 0, 0, 0], ["Sc", "2g", 0, 0, 0.3434], ["Ru", "1d", 0.5, 0.5, 0.5], ["Pd", "2h", 0.5, 0.5, 0.1659]], "relaxed_in": "r²SCAN", "starting_structure": "a calculated one from the Alexandria database"}, "values": {"filled_shells": {"Sc 3d": {"electrons_per_atom": 1.8, "centre_eV": -2.36, "lower_mark_eV": -4.4, "upper_mark_eV": -0.4}, "Ru 4d": {"electrons_per_atom": 7.5, "centre_eV": -2.14, "lower_mark_eV": -3.4, "upper_mark_eV": -1.2}, "Pd 4d": {"electrons_per_atom": 9.3, "centre_eV": -3.72, "lower_mark_eV": -4.6, "upper_mark_eV": -2.6}}, "states_at_the_fermi_level_per_eV_per_atom": 0.53, "mean_states_per_eV_per_atom_in_ranges_from_the_fermi_level": {"−1.5 to 0 eV": 0.57, "−0.3 to 0 eV": 0.46, "0 to 0.3 eV": 0.49, "0 to 1.5 eV": 0.85}, "shares_at_the_fermi_level_percent": {"Sc 3d": 47, "Pd 4d": 14, "Ru 4d": 10, "the rest": 29}, "states_at_the_fermi_level_per_eV_per_atom_of_its_element": {"Sc 3d": 0.5, "Ru 4d": 0.32, "Pd 4d": 0.23}}, "ground_state": {"method": "r²SCAN", "program": "our DFT code", "energy_above_hull_meV_per_atom": 7, "magnetic_order": "none"}, "notes_on_the_results": {"notes": ["Within 1.5 eV of the Fermi level the density of states, per eV and atom and averaged over about 0.1 eV, is highest (1.44) at +1.30 eV. Within 1.5 eV of the Fermi level it is lowest (0.31) at −0.35 eV."]}, "run_times": {"this_property": ["Our DFT code, r²SCAN single point with density of states (6 atoms, 484 k-points, 2,800-point k-mesh for the density of states): 30 s on 4 vCPUs (AMD EPYC)."]}}